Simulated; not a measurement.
{"formula": "Mg7In", "space_group": "I4/mmm", "property": "electric field gradients and quadrupole couplings", "method": {"name": "r²SCAN", "program": "dft", "known_error": "In our tests on 74 crystals, 83 quadrupole couplings of various elements lay typically 10% from the measured ones, and within 25% four times in five, though small ones can be far off."}, "notes": ["Spin–orbit coupling is left out, which can move the gradients at and beside In. In our tests it moved some heavy elements' by next to nothing, and Bi's in Bi₂Se₃ by over half."], "caution": "Some of these results are doubtful; see the notes after them.", "values": {"sites": null}, "structure": {"cell": {"a": 4.467, "c": 18.014}, "sites": [["Mg", "2a", 0, 0, 0], ["Mg", "4e", 0, 0, 0.2481], ["Mg", "8g", 0, 0.5, 0.1234], ["In", "2b", 0, 0, 0.5]], "relaxed_in": "r²SCAN", "starting_structure": "a calculated one from the Alexandria database"}, "ground_state": {"method": "r²SCAN", "program": "dft", "energy_above_hull_meV_per_atom": 10, "magnetic_order": "none"}, "notes_on_the_results": {"notes": ["The gradients are for atoms at rest. Vzz is the tensor's principal value of largest size, in 10²¹ V/m², and η its asymmetry. C_Q is the size of eQVzz/h, for ¹¹⁵In, which has spin 9/2 and Q = +772 mb (Stone, IAEA, INDC(NDS)-0833, 2021). A site's number counts its element's sites in the structure's order. None is given as a value, since a gradient at In didn't settle.", "The gradient at In didn't settle, since its Vzz of about +1.58 changes by 0.56 on a coarser mesh of k-points.", "Vzz at other sites: Mg1 +0.01, Mg2 −0.17, Mg3 −0.14.", "At another element's site that isn't called unsure, a coarser mesh of k-points may change the gradient by up to a quarter, or by 0.04 × 10²¹ V/m² where it is small."]}, "run_times": {"this_property": ["r²SCAN single point with electric field gradients (8 atoms, 2,352 k-points): 9 s on 16 vCPUs (AMD EPYC).", "r²SCAN single point with electric field gradients (8 atoms, 1,125 k-points): 18 s on 4 vCPUs (AMD EPYC).", "Together these used 3.6 vCPU-minutes."]}}